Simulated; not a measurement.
{"formula": "Sr2IrZn3Sn4", "space_group": "P-4m2", "property": "relaxed structure and formation energy", "method": {"name": "r²SCAN", "program": "dft", "known_error": "On alloys and other crystals with few anions or none in our tests, it missed measured formation enthalpies by 0.05 eV per atom and volumes by 1.5% on average. Its competing phases and elements may have used any of our builds. Put on one zero, their energies agreed within 0.13 meV per atom in nine of ten, but about one magnetic run in fifty ended in another state."}, "notes": ["A learned potential took the relaxation's first steps, and DFT finished it. No distortion of lower symmetry was looked for, except any that an order of spins or orbitals brings, so the crystal may be unstable against one.", "The values with spin–orbit coupling rest on a further run, with no atom moved. All the others leave it out.", "The hull is built from a list of measured and predicted phases of these elements, in the same method. Most of those were relaxed by a learned potential and then loosely by DFT, which in a few left the potential's cell as it was.", "In our tests the cohesive energies of 22 transition metals missed by 0.4 eV per atom on average, and a compound carries its elements' errors in proportion.", "The states at the Fermi level are averaged over about 0.1 eV.", "A label such as Zn1 counts that element's sites, in the structure's order.", "The formation energy is relative to fcc Sr (ferromagnetic in r²SCAN, unlike the real metal; the moments lower that metal by about 8 meV per Sr atom), fcc Ir, hcp Zn and grey Sn.", "Our list of phases has no other structure of this formula, so none was compared.", "r²SCAN puts grey tin, the reference for Sn, about 0.1 eV per atom too far below white tin, the metal (against the real difference in Mehl et al., arXiv:2010.07168). So a metal's formation energy can be about 0.1 eV too high for each Sn atom, as our fit to measured intermetallics also finds, with a wide scatter. That changes its energy above the hull only where elemental Sn is a competing phase."], "structure": {"cell": {"a": 4.616, "c": 11.133}, "sites": [["Sr", "2g", 0, 0.5, 0.2374], ["Ir", "1a", 0, 0, 0], ["Zn", "1b", 0.5, 0.5, 0], ["Zn", "2g", 0, 0.5, 0.6395], ["Sn", "1c", 0.5, 0.5, 0.5], ["Sn", "1d", 0, 0, 0.5], ["Sn", "2g", 0, 0.5, 0.8773]], "relaxed_in": "r²SCAN", "before_relaxation": {"source": "a calculated one from the Alexandria database", "space_group": "P-4m2", "cell": {"a": 4.705, "c": 11.096}, "sites": [["Sr", "2g", 0, 0.5, 0.2332], ["Ir", "1a", 0, 0, 0], ["Zn", "1b", 0.5, 0.5, 0], ["Zn", "2g", 0, 0.5, 0.6397], ["Sn", "1c", 0.5, 0.5, 0.5], ["Sn", "1d", 0, 0, 0.5], ["Sn", "2g", 0, 0.5, 0.8802]]}}, "values": {"formation_energy_eV_per_atom": -0.368, "energy_above_hull_meV_per_atom": 110, "cohesive_energy_eV_per_atom": 3.18, "band_gap_eV": 0.0, "states_at_fermi_level_per_eV_per_atom": 0.43, "unenhanced_sommerfeld_coefficient_mJ_per_K2_per_mol_of_atoms": 1.01, "density_g_per_cm3": 7.27, "volume_Å3_per_atom": 23.72, "magnetic_order": "none", "formation_energy_with_spin_orbit_eV_per_atom": -0.363, "band_gap_with_spin_orbit_eV": 0.0, "states_at_fermi_level_with_spin_orbit_per_eV_per_atom": 0.45, "dimensions_of_bonding": 3, "is_polar": false, "nearest_neighbours_Å": {"Zn–Sn": 2.65, "Ir–Sn": 2.68, "Sr–Sn": 3.5}, "neighbours": {"Sr": "8 Sn (4 at 3.50 and 4 at 3.73 Å), 2 Ir at 3.51 Å and 6 Zn (2 at 3.51 and 4 at 3.54 Å) [1 more Sn at 4.01 Å]", "Ir": "4 Sn at 2.68 Å, 4 Zn at 3.26 Å and 4 Sr at 3.51 Å", "Zn1": "4 Sn at 2.68 Å, 4 Ir at 3.26 Å and 4 Sr at 3.51 Å", "Zn2": "5 Sn (1 at 2.65 and 4 at 2.78 Å) and 4 Sr at 3.54 Å", "Sn1 and Sn2": "4 Zn at 2.78 Å, 4 Sn at 3.26 Å and 4 Sr at 3.73 Å [distorted cuboctahedron]", "Sn3": "3 Zn (1 at 2.65 and 2 at 2.68 Å), 2 Ir at 2.68 Å and 4 Sr at 3.50 Å [1 more Sr at 4.01 Å]"}, "lowest_mixture_of_other_formulas": [{"formula": "SrZnSn", "space_group": "P6_3/mmc", "share_of_atoms": 0.35, "formation_energy_eV_per_atom": -0.62, "structure_is_from": "the Materials Project"}, {"formula": "Sr3Ir4Sn13", "space_group": "Pm-3n", "share_of_atoms": 0.333, "formation_energy_eV_per_atom": -0.455, "structure_is_from": "the Materials Project"}, {"formula": "Ir2Zn11", "space_group": "I-43m", "share_of_atoms": 0.217, "formation_energy_eV_per_atom": -0.225, "structure_is_from": "the Materials Project"}, {"formula": "SrSn2", "space_group": "P6_3mc", "share_of_atoms": 0.1, "formation_energy_eV_per_atom": -0.604, "structure_is_by_analogy": true}], "energy_above_that_mixture_meV_per_atom": 110}, "notes_on_the_results": {"notes": ["No lower state came from starting with parallel or opposed spins."]}, "run_times": {"relaxation_and_ground_state": ["The learned potential PET-MAD, first guess at the structure, which DFT may not use (10 atoms): 12 s on 4 vCPUs (AMD EPYC).", "r²SCAN single point, 8 runs: from 17 s (10 atoms, 128 k-points, light settings) to 77 s (20 atoms, 64 k-points, spin-polarised, light settings) on 4 vCPUs (Intel Xeon), summing to 5.2 min.", "r²SCAN single point (20 atoms, 64 k-points, spin-polarised, light settings): 14 s on 16 vCPUs (Intel Xeon).", "r²SCAN relaxation, 2 runs (10 atoms, 6 steps): 9 s (192 k-points) and 15 s (384 k-points) on 16 vCPUs (AMD EPYC).", "r²SCAN single point with band energies (10 atoms, 196 k-points, bands at 93 k-points): 30 s on 16 vCPUs (Intel Xeon).", "r²SCAN single point with density of states (10 atoms, 147 k-points, 1,176-point k-mesh for the density of states): 9 s on 16 vCPUs (AMD EPYC).", "r²SCAN+SOC single point with density of states (10 atoms, 147 k-points, 1,176-point k-mesh for the density of states): 89 s on 16 vCPUs (Intel Xeon).", "Together these used 66 vCPU-minutes."]}}